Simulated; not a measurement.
{"formula": "WFeSn", "space_group": "F-43m", "property": "effective masses", "method": {"name": "r²SCAN without spin–orbit coupling or phonons, as the bare bands' conductivity masses, averaged over each edge's carriers at 300 K", "program": "The DFT code and BoltzTraP2 26.3.1", "known_error": "We have no test on the edges of a gap that may lie between d levels, whose masses depend strongly on the functional."}, "notes": ["The distance to the next band is the least at one k-point, among the states within 0.1 eV of the edge.", "Spin–orbit coupling on its heavy atoms can change the masses markedly.", "Spin–orbit coupling splits a degenerate valence top, and in our tests on nine cubic crystals made the holes' density-of-states mass 1.8 times lighter.", "The remaining notes are on the crystal's structure and ground state.", "In an intermetallic compound, boride, carbide or silicide of a transition metal, the gap in r²SCAN can be too wide as well as too narrow."], "caution": "Some of these results are doubtful; see the notes after them.", "structure": {"cell": {"a": 5.844}, "sites": [["W", "4a", 0, 0, 0], ["Fe", "4c", 0.25, 0.25, 0.25], ["Sn", "4b", 0.5, 0.5, 0.5]], "relaxed_in": "r²SCAN", "starting_structure": "a calculated one from the Open Quantum Materials Database"}, "values": {"electron_mass_mₑ": 0.22, "electron_density_of_states_mass_mₑ": 0.48, "effective_density_of_conduction_states_at_300_K_per_cm3": 8.5e+18, "conduction_bottom_at": "X", "distance_to_the_next_conduction_band_eV": 0.83, "hole_mass_mₑ": 1.0, "hole_density_of_states_mass_mₑ": 4.6, "effective_density_of_valence_states_at_300_K_per_cm3": 2.5e+20, "valence_top_at": "L", "distance_to_the_next_valence_band_eV": 0.0}, "ground_state": {"method": "r²SCAN", "program": "dft", "energy_above_hull_meV_per_atom": 326, "magnetic_order": "none"}, "notes_on_the_results": {"notes": ["Two bands meet at the valence top, to within 5 meV.", "The gap of these bands, 0.40 eV, is well under HSE06's with spin–orbit coupling, 0.82, but HSE06 can overstate the gaps of such compounds, so either may be the nearer."]}, "run_times": {"this_property": ["r²SCAN single point with band energies, 6 runs (3 atoms, 432 k-points): from 4 s (bands at 45 k-points) to 11 s (bands at 246 k-points) on 4 vCPUs (Intel Xeon), summing to 45 s.", "BoltzTraP2, band interpolation and Boltzmann transport (3 atoms, 3 bands, 583 irreducible k-points): 39 s on 4 vCPUs (Intel Xeon).", "Together these used 5.6 vCPU-minutes."]}}